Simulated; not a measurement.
{"material": "amorphous Fe₆₇B₂₅P₈", "nominal_atomic_percent": {"B": 25.0, "Fe": 67.0, "P": 8.0}, "how_its_cells_were_made": "The learned potential PET-OMat-S 1.0 cooled 4 melts of about 100 atoms (starting temperature 2200 to 2700 K) at 62 to 75 K/ps, with its pressure corrected to DFT's, to 45% of their starting temperature, and then to 300 K in a few ps. VASP, in r²SCAN at one k-point, with collinear spin from a ferromagnetic start, then relaxed each glass's atoms and volume at 0 K. So fast a quench leaves more disorder than a real glass has, and the composition may really crystallise or unmix.", "cell": "Number 4 of 4. One cell's values scatter about the glass's.", "atoms_in_the_cell": {"B": 26, "Fe": 69, "P": 8}, "structure": {"method": "A learned potential's quench, relaxed in r²SCAN by VASP.", "cubic_cell_side_angstrom": 10.146, "positions_angstrom": {"B": [[5.77, 8.04, 0.45], [4.61, 9.13, 9.82], [8.11, 2.32, 6.26], [8.47, 6.01, 0.9], [5.55, 2.98, 4.48], [8.47, 9.83, 9.46], [10.01, 6.11, 3.26], [8.3, 9.36, 1.09], [2.68, 1.06, 5.37], [1.91, 3.69, 4.33], [5.75, 1.63, 9.39], [4.07, 1.2, 6.45], [9.52, 5.0, 7.15], [3.05, 4.97, 5.23], [7.21, 5.69, 4.86], [9.91, 6.71, 10.1], [5.33, 4.04, 7.32], [5.06, 7.42, 1.96], [9.28, 3.71, 5.73], [3.89, 5.86, 4.08], [5.25, 0.13, 5.84], [1.7, 9.82, 9.28], [6.79, 2.08, 3.53], [5.51, 8.74, 6.55], [6.19, 3.96, 0.63], [8.6, 2.8, 9.44]], "Fe": [[9.28, 6.97, 7.94], [1.57, 6.97, 1.48], [3.92, 5.54, 1.92], [6.64, 3.4, 8.89], [1.83, 5.7, 3.69], [6.22, 1.86, 1.43], [6.99, 8.08, 2.07], [9.29, 5.91, 5.28], [3.38, 4.77, 7.25], [3.27, 8.87, 8.23], [7.44, 4.62, 6.77], [4.88, 9.61, 1.93], [4.0, 0.87, 0.02], [3.37, 7.75, 3.15], [2.66, 4.88, 9.96], [0.34, 3.21, 10.12], [7.92, 7.71, 9.87], [0.91, 5.29, 8.5], [4.2, 2.58, 8.25], [9.36, 8.31, 6.12], [5.75, 6.4, 3.59], [5.48, 8.72, 4.29], [0.64, 7.83, 4.05], [7.23, 0.16, 2.89], [6.8, 7.14, 6.19], [7.6, 1.28, 8.28], [7.23, 0.18, 5.76], [9.77, 10.04, 2.52], [8.69, 4.98, 9.24], [4.85, 1.13, 4.09], [5.17, 0.19, 7.95], [1.12, 4.62, 6.05], [0.1, 5.1, 1.42], [3.41, 9.28, 5.73], [7.55, 8.95, 7.76], [8.02, 7.71, 4.1], [9.48, 3.07, 7.67], [8.63, 1.27, 0.69], [3.81, 3.71, 3.48], [6.06, 4.02, 2.69], [7.57, 3.7, 4.57], [9.45, 0.59, 6.71], [1.64, 7.09, 6.32], [2.69, 9.11, 0.77], [0.85, 2.29, 5.65], [5.29, 4.77, 5.39], [1.97, 3.59, 1.92], [4.99, 5.18, 9.19], [8.94, 1.79, 4.26], [6.53, 9.96, 0.03], [4.36, 3.32, 0.73], [4.22, 6.99, 6.0], [1.47, 7.54, 9.15], [1.69, 3.09, 7.92], [3.34, 2.94, 5.77], [1.94, 1.66, 3.55], [8.13, 3.75, 1.19], [8.06, 5.59, 2.9], [9.36, 7.61, 1.91], [2.21, 0.85, 7.43], [0.08, 1.02, 8.94], [1.35, 0.95, 1.02], [3.89, 7.18, 0.23], [6.37, 5.97, 0.92], [1.08, 9.97, 5.07], [5.94, 2.29, 6.36], [10.06, 4.0, 3.75], [0.02, 8.98, 0.14], [5.54, 7.8, 8.49]], "P": [[2.46, 2.49, 9.86], [9.0, 9.71, 4.5], [3.76, 1.64, 2.13], [3.33, 6.63, 8.26], [1.8, 9.46, 2.86], [7.0, 6.2, 8.31], [10.01, 2.37, 2.16], [0.87, 9.1, 7.48]]}}, "density": {"method": "The volume that VASP's r²SCAN gave after the learned potential's quench.", "known_error": "Against 31 measured amorphous metals it was 3% high on average, and its root-mean-square error in a change was 9%.", "g_per_cm3": 6.97}}